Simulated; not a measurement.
{"formula": "CaMn2O4", "space_group": "Cmcm", "property": "magnetocrystalline anisotropy and orbital moments", "method": {"name": "r²SCAN with spin–orbit coupling, by second variation with a local stand-in for r²SCAN's exchange–correlation kernel in the spins' response", "program": "dft", "known_error": "On insulators with first-row d³ or high-spin d⁵ ions in our tests, it missed the measured anisotropy by up to 0.35 meV per magnetic atom."}, "notes": ["The finest k-mesh has 1,296 points, with 165 empty bands and a smearing of 0.1 eV.", "In the calculated order, spins are opposed in all of the Mn–Mn pairs at 3.02 Å and in none at 3.05 Å. The real crystal's pattern can be another.", "An element's sites are numbered as they come in the structure.", "The remaining notes are on the crystal's structure and ground state.", "In our tests on oxides, the gap in r²SCAN with a U missed measured ones by 0.5 eV on average, and was about as often too wide as too narrow.", "r²SCAN+U can choose the wrong magnetic order, or give one to a crystal that really has none."], "caution": "Some of these results are doubtful; see the notes after them.", "structure": {"cell": {"a": 3.11, "b": 9.983, "c": 9.628}, "sites": [["Ca", "4c", 0, 0.1007, 0.25], ["Mn", "8f", 0, 0.3618, 0.0677], ["O", "4a", 0, 0, 0], ["O", "4c", 0, 0.4319, 0.25], ["O", "8f", 0, 0.2768, 0.6067]], "relaxed_in": "r²SCAN+U (U = 1.7 eV on Mn)", "starting_structure": "a calculated one from the Materials Project"}, "values": {"anisotropy_constant_MJ_per_m3": null}, "ground_state": {"method": "r²SCAN+U", "program": "dft", "energy_above_hull_meV_per_atom": 47, "magnetic_order": "antiferromagnetic"}, "notes_on_the_results": {"notes": ["None of the figures below is given as a value, since r²SCAN loses the gap that the crystal has in its ground state.", "Spin–orbit coupling is added to the collinear state by second variation. In r²SCAN the spin moments within atomic spheres are Mn ±3.23, O1 ±0.09, O3 ±0.08 μB. This calculation leaves out the U, so its moments and gap differ from the ground state's.", "The easiest direction comes out as a. Spins along b cost 0.149 meV per magnetic atom more, and along c, the hardest, 0.587. The barrier between the first two is K = 0.64 MJ/m³.", "Orbital moments within atomic spheres, in second variation, with the spins along a and then along b, and positive where parallel to the atom's spin: Mn −0.015 and −0.013 μB.", "The remaining notes are on the crystal's structure and ground state.", "The crystal lies 47 meV per atom above another structure of this formula, a measured one (COD 9012372) in space group Pbcm."]}, "run_times": {"this_property": ["r²SCAN single point with force-theorem magnetic anisotropy, 3 runs (28 atoms, spin-polarised): from 51 s (48 k-points) to 5.2 min (162 k-points, 1,296-point k-mesh for the non-self-consistent bands) on 16 vCPUs (AMD EPYC), summing to 7.5 min.", "pymatgen, Ewald sums of magnetic dipoles: 2 s on 4 vCPUs (AMD EPYC).", "Together these used 2.0 vCPU-hours."]}}